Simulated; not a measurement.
{"material": "amorphous SiO₂/largely crystalline HfO₂ with an oxide layer of 50% La and 50% Zr", "family": "dipole layers between amorphous silica and largely crystalline hafnia", "design": {"dopant": "Zr", "codopant": "La", "share": 50}, "added_cations_1e14_per_cm2": {"La": 3.63, "Zr": 3.63}, "method": "Learned potentials made this structure. NEP89 quenched the two films, and PET-MAD relaxed them, and then, with every mass set to 25 u, melted the middle of the stack at 5000 K, held it at 3200 K for 4.5 ps, cooled it to 1400 K in 9 ps and then to 100 K, and relaxed it. r²SCAN at 500 eV (PAW, Γ point, dipole correction) then relaxed it for up to 12 steps, towards 0.12 eV/Å. Atoms tagged 0 stayed where the potentials put them, and those tagged 2 moved as one body. The undoped stacks' and crystalline oxides' values were calculated beforehand in the DFT code, with the same PAW files. A threshold shift is the vacuum step of a blank, which is the same stack with a layer of HfO₂, less this stack's.", "check_against_measurements": "This method missed its check: for six elements, differences between mean shifts were 0.32 V off, where 0.25 was allowed and predicting no change gives 0.44. That supports a large change's direction, and not its size. The other quantities are unchecked. No measured shift was compared for Zr.", "limits": "There is no silicon channel, gate metal or fixed charge, and the layer was put at the interface by hand. The potentials have no explicit long-range electrostatics. PET-MAD's energies favour large dipoles more than r²SCAN's do, so it probably exaggerates differences between layers. The slab's free faces can set its gap. The melt's height is fixed by an assumed volume for each oxide, which the added thickness mostly repeats.", "note": "This is one small glass. Its step scatters from glass to glass by 0.6 to 1.2 V, depending on the layer, so only the mean of many is a prediction. A state's shares are as the DFT code divides it among the atoms, and another division would give other shares.", "zero_of_the_shifts": "The blank only adds HfO₂ to HfO₂, which should shift nothing, yet its vacuum step lies 0.26 ± 0.05 V from that of the stack with no layer, for an unknown cause. So the zero of these shifts is unsure by about that much, and those from the blank were mostly more negative than the measured ones.", "threshold_shift_of_all_cells_V": {"mean": -0.437, "standard_error": 0.067, "cells": 128, "mean_from_the_stack_with_no_layer": -0.173}, "r2SCAN": {"vacuum_step_hafnia_less_silica_eV": -0.123, "slab_gap_eV": 3.972, "highest_filled_state_shares": {"O": 0.95, "Si": 0.0, "Hf": 0.05, "Zr": 0.0, "La": 0.0}, "lowest_empty_state_shares": {"O": 0.38, "Si": 0.01, "Hf": 0.17, "Zr": 0.29, "La": 0.15}, "threshold_shift_V": -0.331, "largest_force_left_eV_per_angstrom": 0.179, "dopants": {"La": {"effective_coordination_number": 5.5, "oxygen_bond_angstrom": 2.414, "share_of_its_oxygens_on_Si": 0.41, "share_of_its_oxygens_on_Hf": 0.55}, "Zr": {"effective_coordination_number": 5.02, "oxygen_bond_angstrom": 2.072, "share_of_its_oxygens_on_Si": 0.41, "share_of_its_oxygens_on_Hf": 0.41}}, "Si_O_Si_bridges": 42, "oxygens_on_one_Si": 12, "O_O_bonds": 0}, "structure_from_the_learned_potentials": {"cell_angstrom": [10.5, 10.5, 29.0], "elements": "O O Si Si Si O O O Si O O Si O O Si O Si O Si Si O O O O O Si O Si O O O O Si O Si Si O O Si O O O O Si O O O O O O Si O O Si O O O O O O Si O Si O Si Si O O O Si Si O O O O O O O Hf O O Hf O Hf O Hf Hf O Hf O Hf Hf O O Hf O O O Hf O O O O O O Hf O O Hf O O Hf O O Hf O Hf O Hf O Hf Hf Hf O Hf O Hf O O O Hf O O O O O O O O O Hf O O Hf Zr La O Zr O O O La O O O O Zr La O O La O O O O Zr", "tags": "1110001110011001101110100001111000000010001001111010111100111110101110002211112111212211122112112221222112211121111121111221221112121211221111121111111111111111111111", "positions_angstrom": [[0.404, 9.366, 11.578], [4.009, 1.422, 9.843], [3.678, 5.22, 10.774], [5.177, 0.056, 6.773], [10.236, 8.836, 7.158], [8.065, 0.122, 8.472], [7.132, 3.03, 14.744], [6.314, 0.447, 10.764], [7.91, 5.478, 11.279], [1.141, 4.42, 7.552], [4.697, 5.555, 5.592], [0.377, 2.394, 13.912], [8.826, 7.188, 14.163], [2.021, 5.082, 5.187], [1.091, 3.98, 5.986], [7.672, 10.26, 12.957], [0.431, 0.45, 11.398], [6.965, 6.523, 6.735], [9.03, 10.063, 9.602], [6.097, 4.054, 9.371], [1.099, 6.546, 9.169], [5.476, 10.496, 8.336], [7.854, 7.007, 9.024], [4.266, 1.364, 6.374], [8.49, 2.088, 6.743], [3.159, 6.142, 5.718], [2.283, 10.496, 5.402], [5.553, 1.094, 9.515], [4.986, 1.431, 20.494], [1.424, 3.624, 14.052], [5.621, 8.454, 10.008], [9.384, 10.019, 6.363], [2.674, 8.983, 5.916], [4.204, 9.258, 6.493], [2.622, 1.268, 6.386], [8.585, 3.684, 6.399], [8.774, 4.814, 7.58], [2.877, 6.382, 7.305], [2.744, 0.509, 9.416], [6.706, 0.15, 6.166], [2.934, 7.616, 5.034], [1.292, 8.655, 6.747], [1.648, 0.945, 10.499], [8.154, 0.487, 6.894], [1.854, 2.555, 5.807], [8.303, 8.921, 10.504], [2.784, 4.61, 9.543], [7.711, 4.771, 12.77], [9.454, 6.011, 11.223], [9.471, 7.399, 6.966], [7.86, 3.216, 13.356], [7.084, 4.106, 5.808], [6.163, 0.097, 15.34], [4.812, 0.643, 14.577], [7.527, 4.53, 10.035], [9.58, 0.766, 10.516], [10.009, 3.853, 5.553], [5.543, 4.683, 7.956], [9.491, 3.184, 13.518], [6.968, 6.795, 11.424], [7.091, 7.86, 10.198], [5.104, 4.475, 10.56], [6.689, 0.811, 12.294], [2.164, 1.002, 7.946], [4.045, 8.388, 10.525], [2.068, 5.464, 8.368], [0.524, 1.204, 12.835], [6.265, 2.477, 9.086], [10.033, 1.666, 20.331], [8.352, 6.4, 7.598], [6.032, 5.204, 6.482], [10.206, 9.215, 8.739], [9.469, 3.138, 22.322], [1.963, 9.999, 21.703], [9.896, 6.53, 18.355], [3.525, 10.152, 14.401], [1.342, 8.819, 15.272], [1.734, 6.419, 14.735], [3.406, 8.399, 22.151], [9.909, 10.437, 18.53], [9.476, 3.172, 18.029], [8.968, 8.487, 18.703], [10.048, 8.483, 23.966], [5.569, 3.419, 20.398], [1.994, 1.404, 23.628], [3.175, 1.362, 21.965], [6.046, 9.529, 17.011], [5.082, 5.465, 20.931], [0.718, 3.584, 16.649], [4.223, 3.181, 22.117], [8.78, 1.22, 22.117], [0.803, 10.392, 19.992], [7.734, 8.854, 20.363], [6.904, 4.555, 22.862], [6.037, 10.222, 20.978], [2.032, 6.967, 17.929], [9.86, 6.833, 22.08], [7.306, 7.546, 23.893], [6.031, 6.419, 22.941], [4.966, 4.607, 15.243], [9.974, 9.974, 21.826], [1.598, 3.355, 21.828], [2.075, 8.45, 23.781], [7.47, 1.319, 20.491], [1.148, 4.679, 18.345], [0.72, 6.725, 23.541], [1.817, 6.614, 21.843], [2.134, 1.511, 20.249], [3.443, 8.399, 18.452], [2.584, 4.892, 20.1], [1.986, 4.83, 23.851], [5.919, 3.12, 16.405], [4.06, 9.41, 16.846], [4.618, 6.604, 18.339], [8.485, 1.395, 18.71], [0.201, 8.338, 19.862], [8.814, 5.042, 22.082], [7.482, 6.904, 18.586], [0.933, 3.14, 19.78], [0.287, 1.814, 15.421], [0.895, 6.404, 19.844], [3.117, 4.975, 22.142], [0.606, 3.187, 23.522], [6.852, 8.121, 15.974], [8.476, 8.342, 22.488], [9.99, 1.222, 23.809], [3.322, 5.045, 18.165], [10.121, 4.847, 20.38], [4.353, 1.848, 15.603], [7.473, 10.136, 22.485], [6.046, 7.133, 19.922], [10.01, 5.013, 23.862], [5.365, 9.068, 19.177], [5.49, 8.19, 21.704], [7.413, 4.185, 19.904], [3.099, 7.903, 20.308], [4.036, 6.566, 23.203], [4.402, 10.323, 22.389], [1.338, 7.097, 12.249], [7.49, 6.616, 21.438], [8.428, 4.992, 18.358], [6.884, 1.999, 17.662], [2.072, 9.856, 18.504], [0.782, 10.072, 23.415], [2.739, 8.217, 13.757], [8.672, 9.332, 14.752], [10.17, 5.257, 15.988], [0.315, 7.514, 10.682], [2.614, 4.399, 16.349], [3.713, 8.79, 12.032], [7.671, 10.067, 17.962], [6.64, 6.202, 14.909], [9.646, 8.445, 16.724], [4.185, 6.928, 14.244], [3.72, 6.802, 10.356], [7.416, 2.274, 12.161], [0.556, 7.096, 16.456], [10.356, 5.626, 13.512], [3.126, 9.397, 9.556], [1.459, 2.202, 17.913], [2.137, 0.345, 16.397], [5.306, 1.094, 13.102], [7.156, 4.766, 16.852], [4.781, 3.688, 18.494], [3.265, 4.931, 12.298], [3.24, 5.04, 14.362]]}, "structure_after_r2SCAN": {"cell_angstrom": [10.5, 10.5, 29.0], "elements": "O O Si Si Si O O O Si O O Si O O Si O Si O Si Si O O O O O Si O Si O O O O Si O Si Si O O Si O O O O Si O O O O O O Si O O Si O O O O O O Si O Si O Si Si O O O Si Si O O O O O O O Hf O O Hf O Hf O Hf Hf O Hf O Hf Hf O O Hf O O O Hf O O O O O O Hf O O Hf O O Hf O O Hf O Hf O Hf O Hf Hf Hf O Hf O Hf O O O Hf O O O O O O O O O Hf O O Hf Zr La O Zr O O O La O O O O Zr La O O La O O O O Zr", "tags": "1110001110011001101110100001111000000010001001111010111100111110101110002211112111212211122112112221222112211121111121111221221112121211221111121111111111111111111111", "positions_angstrom": [[0.39, 9.306, 11.527], [4.019, 1.405, 9.845], [3.674, 5.183, 10.754], [5.177, 0.056, 6.773], [10.236, 8.836, 7.158], [8.065, 0.122, 8.472], [7.219, 2.866, 14.695], [6.358, 0.4, 10.712], [7.908, 5.442, 11.309], [1.141, 4.42, 7.552], [4.697, 5.555, 5.592], [0.397, 2.248, 13.916], [8.805, 7.048, 14.212], [2.021, 5.082, 5.187], [1.091, 3.98, 5.986], [7.785, 10.222, 12.861], [0.435, 0.387, 11.367], [6.965, 6.523, 6.735], [9.023, 10.042, 9.6], [6.106, 4.043, 9.37], [1.096, 6.53, 9.156], [5.476, 10.496, 8.336], [7.871, 6.98, 9.021], [4.266, 1.364, 6.374], [8.49, 2.088, 6.743], [3.159, 6.142, 5.718], [2.283, 10.496, 5.402], [5.565, 1.09, 9.513], [5.3, 1.23, 20.385], [1.468, 3.447, 14.148], [5.628, 8.392, 9.941], [9.384, 10.019, 6.363], [2.674, 8.983, 5.916], [4.204, 9.258, 6.493], [2.622, 1.268, 6.386], [8.585, 3.684, 6.399], [8.774, 4.814, 7.58], [2.877, 6.382, 7.305], [2.763, 0.484, 9.408], [6.706, 0.15, 6.166], [2.934, 7.616, 5.034], [1.292, 8.655, 6.747], [1.658, 0.89, 10.484], [8.154, 0.487, 6.894], [1.854, 2.555, 5.807], [8.291, 8.895, 10.483], [2.78, 4.577, 9.521], [7.749, 4.705, 12.779], [9.456, 5.96, 11.238], [9.471, 7.399, 6.966], [7.915, 3.146, 13.31], [7.084, 4.106, 5.808], [6.34, 0.052, 15.15], [4.932, 0.541, 14.481], [7.531, 4.515, 10.038], [9.591, 0.743, 10.502], [10.009, 3.853, 5.553], [5.543, 4.683, 7.956], [9.551, 3.091, 13.486], [6.975, 6.765, 11.416], [7.096, 7.822, 10.191], [5.104, 4.447, 10.554], [6.768, 0.762, 12.235], [2.164, 1.002, 7.946], [4.063, 8.34, 10.473], [2.068, 5.464, 8.368], [0.566, 1.101, 12.81], [6.265, 2.47, 9.062], [10.326, 1.474, 20.201], [8.352, 6.4, 7.598], [6.032, 5.204, 6.482], [10.206, 9.215, 8.739], [9.776, 2.924, 22.205], [2.271, 9.785, 21.586], [10.206, 6.354, 18.286], [3.682, 10.002, 14.352], [1.611, 8.622, 15.296], [1.868, 6.233, 14.647], [3.713, 8.185, 22.034], [10.246, 10.259, 18.4], [9.679, 2.924, 17.864], [9.247, 8.274, 18.596], [10.355, 8.268, 23.849], [5.854, 3.225, 20.298], [2.301, 1.19, 23.511], [3.482, 1.148, 21.848], [6.251, 9.928, 17.067], [5.386, 5.263, 20.802], [0.908, 3.409, 16.524], [4.53, 2.967, 22.001], [9.088, 1.006, 22.0], [1.1, 10.181, 19.89], [8.015, 8.607, 20.249], [7.212, 4.341, 22.745], [6.338, 10.003, 20.886], [2.339, 6.765, 17.844], [10.167, 6.618, 21.964], [7.614, 7.331, 23.776], [6.338, 6.205, 22.824], [5.12, 4.513, 15.39], [10.282, 9.76, 21.71], [1.906, 3.14, 21.711], [2.382, 8.236, 23.665], [7.796, 1.039, 20.352], [1.377, 4.475, 18.252], [1.028, 6.511, 23.424], [2.125, 6.4, 21.726], [2.448, 1.301, 20.126], [3.788, 8.217, 18.313], [2.884, 4.692, 19.967], [2.294, 4.616, 23.734], [6.084, 2.952, 16.376], [4.334, 9.436, 16.838], [4.933, 6.407, 18.165], [8.784, 1.159, 18.586], [0.492, 8.143, 19.768], [9.121, 4.828, 21.966], [7.78, 6.644, 18.451], [1.24, 2.93, 19.676], [0.293, 1.604, 15.396], [1.194, 6.216, 19.742], [3.425, 4.761, 22.025], [0.913, 2.973, 23.405], [6.946, 8.289, 16.115], [8.784, 8.128, 22.371], [10.297, 1.008, 23.693], [3.577, 4.869, 18.039], [10.374, 4.632, 20.242], [4.47, 1.717, 15.544], [7.781, 9.921, 22.369], [6.35, 6.948, 19.79], [10.318, 4.799, 23.746], [5.672, 8.931, 19.088], [5.798, 7.976, 21.587], [7.719, 3.89, 19.811], [3.461, 7.694, 20.177], [4.343, 6.352, 23.086], [4.709, 10.109, 22.272], [1.351, 7.038, 12.246], [7.791, 6.394, 21.309], [8.782, 4.762, 18.324], [6.933, 1.499, 17.516], [2.345, 9.597, 18.431], [1.089, 9.858, 23.299], [2.893, 8.074, 13.735], [8.646, 9.246, 14.74], [10.324, 5.097, 15.977], [0.311, 7.449, 10.704], [2.776, 4.272, 16.259], [3.783, 8.714, 11.993], [8.046, 9.839, 17.893], [6.766, 6.242, 15.366], [9.866, 8.227, 16.612], [4.327, 6.792, 14.278], [3.709, 6.759, 10.311], [7.47, 2.234, 12.09], [0.808, 6.924, 16.412], [10.382, 5.519, 13.525], [3.151, 9.374, 9.524], [1.718, 2.044, 17.793], [2.321, 0.181, 16.369], [5.355, 1.035, 13.0], [7.413, 4.443, 16.903], [5.043, 3.491, 18.38], [3.264, 4.876, 12.279], [3.422, 4.917, 14.348]]}, "run_times": ["melt and quench of 2 cells with the learned potential PET-MAD, 64 runs (166 atoms): 2,901 to 5,282 s each on 4 vCPUs (AMD EPYC, Intel Xeon).", "r²SCAN relaxation, 128 runs (166 atoms): 140 to 1,942 s each on 16 vCPUs (AMD EPYC, Intel Xeon).", "HSE06 single point, 4 runs (166 atoms): 425 to 568 s each on 16 vCPUs (AMD EPYC)."]}